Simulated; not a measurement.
{"step": "RhO(MeCp)* → Rh(MeCp)* + O*", "abbreviations": {"MeCp": "methylcyclopentadienyl, C6H7"}, "face": "Rh(211)", "about": "Part of a network of reactions for the thermal atomic layer deposition of Rh on itself. The slab was cut from the crystal at rev-vdW-DF2's lattice (a = 3.811 Å), and is 8.4 Å thick, with its lowest 50% of atoms held. It has (111) terraces three atoms wide, between (100) steps. In rev-vdW-DF2's tests of this slab with Cl, CO and an adatom, a finer k-mesh than the energies' moved an energy of adsorption by up to 0.02 eV (1.3%), a wider cell (where the site was the same) by 0.006 eV (0.4%), and more held layers by 0.03 eV (1.7%), where the percentages are of those energies' mean size. The clean slab has no moment in rev-vdW-DF2, but r²SCAN+rVV10 has a magnetic state that is 2 meV an atom lower, which isn't used.", "method": "Plane-wave PAW DFT in our DFT code. rev-vdW-DF2 made the structures and vibrations, from starts that learned potentials proposed, and r²SCAN+rVV10, optB88-vdW and RPBE are single points on those structures. optB88-vdW is close kin to rev-vdW-DF2, so their agreement shows little, and RPBE has no dispersion, so it binds large fragments too weakly. A star marks what is adsorbed. Each fragment is alone in its cell on a clean face, where a film that grows is crowded and rough. Energies are electronic, with no zero-point energy unless they say so. The slab is Rh72, with its lowest 36 atoms held, in a cell of 1.07 nm² by 25 Å, with a dipole correction. Its k-mesh is 2×2 shifted for structures and 3×3 for energies, which are extrapolated from a Gaussian smearing of 0.2 eV. Each energy had a search for lower electronic states. rev-vdW-DF2's also tested for a magnet, and the other methods have spin only where it found one. Wavenumbers are with the slab held still, so by the reduced mass the stretch of a bond to one of its atoms is too low, by up to about half where that atom is much the lighter. Reactants and products are each at their lowest found, and apart, from runs that aren't among those timed here. Atoms count as bonded within 1.22 times the sum of their covalent radii plus 0.1 Å, and hollows of different stacking aren't told apart.", "search": "The learned potential PET-MAD began 18 scans and 40 guesses with the bonds half made, and refined the lowest, which it also tried at 24 other places. Another learned potential climbed from 32 copies of the lowest tops. A second search began from a low pose of RhO(MeCp)* that DFT had relaxed, and DFT also tried pulling that apart. DFT tried 3 of the lowest paths, and a lower one may exist. Moves between sites and conformers are taken to be faster than the step. One calculator jumped between all these structures, which is the likely cause of any warning on its trajectory's energy.", "known_errors": ["Against 15 barriers of small molecules on Ru, Rh, Ir and NiAl, derived from measurements (three are those of functionals that match molecular beams, one of them RPBE), the mean absolute error was 0.41 eV (46% of the mean size) in rev-vdW-DF2, 0.50 (55%) in r²SCAN+rVV10, 0.35 (39%) in optB88-vdW and 0.16 (18%) in RPBE. On average rev-vdW-DF2 put the 7 from the gas 0.56 eV (77%) too low, the 5 splittings on the surface 0.29 eV (31%) too low and the 3 recombinations 0.28 eV (22%) too high. In rev-vdW-DF2, 29 differences between them of over 0.2 eV (0.87 on average) were 58% off, and 86% had the right sign. So rev-vdW-DF2 missed our pass mark (0.2 eV and 25%, with differences under 50% off and 85% right in sign). RPBE met it. Trends between faces are barely tested. No measured case had a halogen, a precursor or a large ligand, or was on Mo or a silicide.", "In all 26 whole reactions that were checked against tabulated enthalpies (of metal halides, carbonyls and RuO₄), all four methods put the way from the gaseous precursor to the film too far uphill, by a mean 1.6 to 1.9 eV a molecule (47% to 57% of the mean size). Their spread doesn't show this error, and how it's shared among the steps is unknown.", "A random 162 steps were searched again on PET-MAD alone, about three times as hard and from another seed. In rev-vdW-DF2 its top was over 0.1 eV lower (about 14% of a typical barrier) in 24, and that much higher in 11. Only 10 of the lower ones were converged saddles that lead to the products, and those were at most 0.5 eV lower.", "As a test of the program alone, VASP made r²SCAN+rVV10 single points on the same structures for 1099 steps of smaller fragments without spin. Its barriers differed from our DFT code's by a mean 0.004 eV (0.6% of their mean size), and by at most 0.03."], "outcome": "The top is a saddle that was converged on DFT's forces, with a negative curvature along its mode. DFT relaxations from its two sides gave the structures before and after it. Those could stop at 0.05 eV/Å, so either may be a shelf and no true minimum.", "top_above_the_reactants_eV": {"rev-vdW-DF2": 0.36, "r²SCAN+rVV10": 0.44, "optB88-vdW": 0.32, "RPBE": 0.15, "range": "0.29 eV, 91% of their mean size (0.12 eV without RPBE)"}, "reaction_energy_eV": {"rev-vdW-DF2": -0.2, "r²SCAN+rVV10": -0.1, "optB88-vdW": -0.22, "RPBE": -0.56, "range": "0.46 eV, 170% of their mean size (0.12 eV without RPBE)", "signs": "agree"}, "rates": {"about": "By transition-state theory, at kT/h over the highest in free energy of the top and the two sides, with no tunnelling, diffusion or count of equivalent paths. Where two fragments meet, a constant is per site, and is to be multiplied by both coverages. The adsorbate's atoms vibrate harmonically on a rigid slab, with imaginary modes and those under 50 cm⁻¹ raised to that, which understates the entropy of what is loosely bound.", "°C": [200, 300, 400], "forward": {"rev-vdW-DF2_zero_point_change_to_the_top_eV": 0.0, "rev-vdW-DF2_prefactor_over_the_top_at_300_°C_per_s": "9.8e+12", "log10_rate_constant_per_s": {"rev-vdW-DF2": [9.1, 9.8, 10.3], "r²SCAN+rVV10": [8.3, 9.1, 9.7], "optB88-vdW": [9.5, 10.2, 10.6], "RPBE": [11.4, 11.7, 11.9], "range": [3.1, 2.6, 2.2], "range_without_RPBE": [1.2, 1.1, 0.9]}}, "backward": {"rev-vdW-DF2_zero_point_change_to_the_top_eV": -0.02, "rev-vdW-DF2_prefactor_over_the_top_at_300_°C_per_s": "3.9e+12", "log10_rate_constant_per_s": {"rev-vdW-DF2": [6.8, 7.8, 8.5], "r²SCAN+rVV10": [7.0, 8.0, 8.7], "optB88-vdW": [6.9, 7.9, 8.7], "RPBE": [5.2, 6.5, 7.5], "range": [1.8, 1.5, 1.2], "range_without_RPBE": [0.2, 0.2, 0.2]}}}, "in_rev-vdW-DF2": {"apart": {"RhO(MeCp)*": "Rh to 5 Rh; C to 1 Rh (×4); C to 2 Rh; O to 2 Rh", "Rh(MeCp)*": "Rh to 5 Rh; C to 1 Rh (×4)", "O*": "O to 2 Rh"}, "along_the_path": {"before": {"eV_against_the_top_on_the_structures_mesh": -0.08, "parting_Rh1–O15_Å": 2.04, "bonded": "Rh to 5 Rh; C to 1 Rh (×4); O to 2 Rh"}, "top": {"eV_against_the_top_on_the_structures_mesh": 0.0, "parting_Rh1–O15_Å": 2.39, "bonded": "Rh to 5 Rh; C to 1 Rh (×4); O to 2 Rh"}, "after": {"eV_against_the_top_on_the_structures_mesh": -0.09, "parting_Rh1–O15_Å": 2.92, "bonded": "Rh to 5 Rh; C to 1 Rh (×4); O to 3 Rh"}}, "at_the_top": {"bonds_to_the_slab_Å": {"Rh1–Rh(s)": [2.54, 2.59, 2.59, 2.68, 2.69], "C6–Rh(s)": [2.24], "C9–Rh(s)": [2.26], "C11–Rh(s)": [2.18], "C13–Rh(s)": [2.18], "O15–Rh(s)": [2.0, 2.02]}, "own_bonds_Å": {"C2–C6": 1.5, "Rh1–C7": 2.1, "C6–C7": 1.47, "C7–C9": 1.47, "C9–C11": 1.44, "C6–C13": 1.44, "C11–C13": 1.48, "Rh1–O15": 2.39}, "bader_charge_e": -0.68, "bader_charges_e": {"Rh1": 0.25, "C2": 0.03, "C6": -0.06, "C7": -0.11, "C9": -0.09, "C11": -0.09, "C13": -0.09, "O15": -0.8}, "work_function_eV": {"clean": 5.15, "with_it": 4.28}, "d_band_centre_of_the_bonded_atoms_when_clean_eV": -1.78, "largest_move_of_a_slab_atom_Å": 0.17, "wavenumbers_cm-1": "157i 67 86 112 129 151 166 182 182 309 320 321 346 391 462 569 588 623 751 761 776 818 861 872 926 961 971 999 1027 1142 1196 1268 1301 1325 1353 1393 1416 1431 2897 2947 2997 3023 3078 3092 3113", "structure_Å": "Rh1 0.00 0.00 0.72; C2 -3.04 0.35 2.93; H3 -3.03 0.30 4.03; H4 -4.08 0.24 2.60; H5 -2.68 1.36 2.64; C6 -2.16 -0.72 2.36; C7 -0.70 -0.74 2.55; H8 -0.22 -0.06 3.27; C9 -0.25 -2.12 2.36; H10 0.69 -2.50 2.75; C11 -1.39 -2.93 2.02; H12 -1.46 -4.01 2.20; C13 -2.58 -2.06 2.01; H14 -3.59 -2.44 2.16; O15 0.38 2.36 0.83; Rh(s) 1.14 -0.92 -1.42; Rh(s) -1.02 0.79 -1.47; Rh(s) 1.48 1.62 -0.67; Rh(s) -2.44 -0.94 0.15; Rh(s) -0.30 -2.62 0.16; Rh(s) -0.67 3.31 -0.62"}}, "doubts": ["Some of these results are doubtful; see the notes after them."], "notes_on_the_results": {"doubts": ["RhO(MeCp)* has a ligand that touches its Rh only by another atom than the usual C, which is 3.45 Å away.", "RhO(MeCp)* is 0.24 eV higher in rev-vdW-DF2 in the lowest pose found with no bond past the usual limit.", "Rh(MeCp)* has a ring that lies on the slab, and holds its Rh by only one carbon, so it's well on the way to splitting."]}, "run_times": ["a search for a fragment's poses with the learned potential PET-MAD (87 atoms): 951 s on 16 vCPUs (AMD EPYC).", "a search for a step's saddles with the learned potential PET-MAD, 2 runs (87 atoms): 696 to 1,961 s each on 16 vCPUs (AMD EPYC, AMD EPYC 9755).", "rev-vdW-DF2 search for a saddle and its ends in our DFT code, with the learned potential PET-MAD choosing the steps, 3 runs (87 atoms): 627 to 1,704 s each on 16 vCPUs (AMD EPYC, AMD EPYC 9755).", "rev-vdW-DF2 relaxation of a slab in our DFT code (72 atoms): 34 s on 16 vCPUs (AMD EPYC).", "rev-vdW-DF2 single point on a slab in our DFT code, with a search for lower electronic states, 3 runs (72 to 87 atoms): 25 to 778 s each on 16 vCPUs (AMD EPYC, Intel Xeon).", "r²SCAN+rVV10 single point on a slab in our DFT code, with a search for lower electronic states, 2 runs (72 to 87 atoms): 122 to 186 s each on 16 vCPUs (AMD EPYC).", "optB88-vdW single point on a slab in our DFT code, with a search for lower electronic states, 2 runs (72 to 87 atoms): 38 to 63 s each on 16 vCPUs (AMD EPYC).", "RPBE single point on a slab in our DFT code, with a search for lower electronic states, 2 runs (72 to 87 atoms): 29 to 171 s each on 16 vCPUs (AMD EPYC, Intel Xeon).", "searches for saddles and their ends with a learned potential, and not DFT (87 atoms): 18 s on one shared H100.", "rev-vdW-DF2 force constants of an adsorbate by finite differences in our DFT code, 3 runs (87 atoms): 539 to 1,697 s each on 16 vCPUs (AMD EPYC, Intel Xeon)."]}